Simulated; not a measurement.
{"formula": "RbZnBe3F9", "space_group": "P-6c2", "property": "vacancy", "of": {"defect": "F vacancy", "site": ["F", "12l", 0.0817, 0.4213, 0.1192], "charge": 0}, "method": {"name": "r²SCAN supercell, relaxed in a fixed cell", "program": "dft", "known_error": "In 25 pure metals the vacancy's energy was 0.3 eV from the measured one on average and up to 1.1 eV off, and five vacancies other than O's in compounds with a gap were 0.2 to 1.1 eV too low; no alloy or metallic compound was checked, and of magnetic compounds only two oxides, whose O vacancies were 0.3 and 0.9 eV too high."}, "notes": ["It is in a supercell of 84 atoms that repeats every 11.6 Å.", "In the compound the chemical potential of F is at most its element's, and wherever it is lower, the vacancy costs less by as much.", "Only the neutral defect was calculated, though in a crystal with a gap a charged one may cost less.", "An element's sites are numbered in the order in which the structure lists them.", "The remaining notes are on the crystal's structure and ground state.", "The gap of a halide in r²SCAN is typically 25 to 35% too narrow, by our tests."], "structure": {"cell": {"a": 6.675, "c": 9.674}, "sites": [["Rb", "2a", 0, 0, 0], ["Zn", "2c", "1/3", "2/3", 0], ["Be", "6k", 0.4561, 0.0559, 0.25], ["F", "6k", 0.4249, 0.2766, 0.25], ["F", "12l", 0.0817, 0.4213, 0.1192]], "relaxed_in": "r²SCAN", "starting_structure": "a calculated one from the Materials Project"}, "values": {"formation_energy_with_its_atom_put_in_its_element_eV": 6.64, "the_same_with_no_atom_moved_eV": 6.89, "element_as": "F₂ molecules", "change_of_net_moment_muB": 1.0}, "ground_state": {"method": "r²SCAN", "program": "dft", "energy_above_hull_meV_per_atom": 0, "magnetic_order": "none"}, "notes_on_the_results": {"notes": ["Of the sites that DFT relaxed, the cheapest is F2.", "Relaxing moves the nearest atom, Be, by 0.07 Å inwards. The distances that shorten by 0.4 Å or more, to under 3.6 Å, are 1 Be–Zn from 3.34 to 2.90 Å and 1 F–Zn from 4.04 to 3.56 Å.", "The crystal's gap in r²SCAN is 7.03 eV, and the vacancy leaves 1.0 electrons in it, about 4.0 eV above the valence band, and 1.0 empty states in it, about 5.9 eV above the valence band.", "A learned potential (PET-OMat) gave DFT its first guesses, and found no other low minimum by pushing the atoms around this vacancy. From the undistorted crystal, DFT reached the same energy. Also relaxed: F1 from the undistorted crystal, 0.70 eV higher (its largest move is F's 0.13 Å and its highest filled level lies about 4.5 eV above the valence band); F1 from its first guess, 1.14 eV higher (its largest move is Be's 1.06 Å, its shortest new contact is Be–F at 1.71 Å and its highest filled level lies about 5.9 eV above the valence band)."]}, "run_times": {"this_property": ["The learned potential PET-OMat, relaxations of a supercell with a vacancy (83 atoms, 2 defect positions): 4.0 min on 16 vCPUs (AMD EPYC).", "r²SCAN relaxation in a fixed cell, 11 runs (9 k-points): from 31 s (83 atoms, 6 steps) to 78 s (83 atoms, spin-polarised, 7 steps) on 16 vCPUs, summing to 9.8 min.", "r²SCAN single point, 13 runs (83 atoms, spin-polarised): from 33 s (9 k-points) to 61 s (16 k-points) on 16 vCPUs, summing to 8.9 min.", "r²SCAN single point, 2 runs (28 atoms): 12 s (3×3×3 k-mesh) and 14 s (48 k-points) on 4 vCPUs (AMD EPYC).", "Together these used 6.1 vCPU-hours.", "Its runs, timed or not, include those on the perfect crystal, but not any shared ones behind its element's energy."]}}